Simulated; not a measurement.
{"material": "amorphous W₅₂Ta₂₆Si₁₅P₇", "family": "amorphous metals", "design": {"base": "W", "second": "Si", "second_percent": 15, "third": "Ta", "third_percent": 26, "fourth": "P", "fourth_percent": 7}, "nominal_atomic_percent": {"P": 7.0, "Si": 15.0, "Ta": 26.0, "W": 52.0}, "method": "One cell of this glass, which learned potentials quenched from the melt and DFT then relaxed. One cell's values scatter about the glass's. So fast a quench leaves more disorder than a real glass has, and the composition may really crystallise or unmix. VASP then calculated the cells in r²SCAN at one k-point, without spin. A cell counts as relaxed if no force is over 0.15 eV/Å. For the moduli, our DFT code relaxed the atoms of this cell further, to a tolerance of 0.01 eV/Å, in r²SCAN at one k-point, at VASP's volume and with spin treated as in VASP. No atom moved by more than 0.02 Å. Our DFT code then relaxed the atoms again under each of six strains, at ±1%. A cell gives no moduli if an atom then moves by over 0.15 Å. One k-point is coarse for a metal, so a finer mesh could move the moduli either way. The moduli are Voigt's averages, an upper bound. Neighbours are counted within the mean of their solid-angle shells (but within 0.4 Å of the sum of their covalent radii for a pair of B or P with B, Si, P or Ge), and their means are over the atoms. The mean bond length averages each kind of bond's median. The formation energy is from the elements' crystals and molecules, whose runs had their own cutoff and k-meshes, with no correction.", "check_against_measurements": {"summary": "Against measurements on amorphous metals, this method's mean error, and its root-mean-square error in a change, were: density 3% high and 9% (31 cases); Young's modulus 9% low and 17% (58 cases, and 2 with no value). Over amorphous materials of all sorts, they were 1% high and 2% for 50 bond lengths, and 1% high and 13% for 53 coordination numbers. No formation energy or thermal conductivity was compared. Magnetisations were compared almost only for alloys rich in Fe, Co and Ni. The spins start parallel, so a dilute alloy can keep a moment here and really be no ferromagnet, as Co₄₅Y₅₅ did, with 0.12 T. Moduli for which DFT relaxed the atoms under strain, as here, weren't compared with measurements. In those that were, a learned potential proposed how the atoms shift, which relaxes them less fully, and so gives stiffer values. So this record's method is probably further below measured moduli, on average, than that comparison shows.", "properties": {"density": {"bar": "missed, with an error in a change of 9%, against a bar of 5.5% and 80% for predicting no change", "least_change_taken_as_resolved": "10%"}, "Young's modulus": {"bar": "unchecked", "least_change_taken_as_resolved": "22%"}}}, "atoms_in_the_cell": {"P": 7, "Si": 15, "Ta": 27, "W": 53}, "density_g_per_cm3": 15.549, "youngs_modulus_gpa": 203.305, "mean_coordination": 12.471, "mean_bond_length_angstrom": 2.858, "formation_energy_ev_per_atom": -0.011, "bulk_modulus_gpa": 244.531, "shear_modulus_gpa": 74.666, "failures": [], "structure_from_the_learned_potential": {"cubic_cell_side_angstrom": 11.771, "positions_angstrom": {"P": [[4.078, 8.97, 5.15], [8.891, 9.141, 1.434], [8.005, 10.187, 9.685], [10.137, 6.224, 8.039], [4.336, 1.427, 10.753], [6.485, 0.525, 7.153], [5.979, 7.435, 11.468]], "Si": [[3.409, 0.848, 6.092], [11.662, 6.96, 3.236], [2.072, 3.016, 8.175], [1.731, 1.511, 1.246], [11.739, 3.944, 4.771], [3.554, 7.911, 9.055], [10.434, 4.267, 11.667], [7.252, 6.904, 4.366], [2.021, 9.603, 8.579], [10.693, 1.114, 10.432], [8.715, 4.639, 6.71], [4.032, 5.63, 5.821], [9.086, 3.766, 1.968], [2.04, 9.806, 1.848], [10.927, 8.772, 11.006]], "Ta": [[4.326, 10.19, 7.405], [9.032, 11.212, 11.751], [7.1, 5.297, 2.648], [9.686, 8.76, 8.565], [7.697, 3.052, 4.265], [6.566, 9.132, 4.849], [9.611, 6.527, 1.475], [4.533, 9.982, 2.847], [10.97, 1.89, 1.116], [0.552, 4.526, 9.766], [9.988, 11.108, 2.931], [3.885, 10.721, 10.079], [9.294, 8.221, 3.729], [7.655, 5.237, 11.502], [9.556, 5.302, 4.377], [0.585, 7.447, 8.983], [4.701, 6.9, 3.623], [0.197, 4.686, 7.083], [4.37, 1.61, 8.33], [9.237, 0.267, 8.181], [2.27, 7.846, 6.489], [11.039, 7.338, 6.014], [4.568, 3.949, 3.492], [3.513, 11.569, 0.845], [8.23, 7.336, 6.595], [1.757, 0.23, 7.82], [1.67, 1.529, 10.42]], "W": [[1.668, 3.105, 3.115], [1.361, 3.904, 0.404], [7.52, 5.692, 8.697], [5.059, 4.258, 7.784], [11.438, 9.054, 1.73], [9.999, 6.401, 10.395], [1.877, 5.613, 4.586], [9.509, 3.71, 9.064], [5.375, 7.375, 7.08], [2.605, 6.342, 10.941], [5.457, 2.274, 5.645], [6.533, 0.29, 9.588], [0.03, 9.748, 7.06], [8.363, 1.297, 2.162], [7.222, 10.039, 7.296], [6.025, 9.915, 0.102], [4.966, 5.397, 0.788], [3.459, 3.817, 10.225], [8.549, 2.292, 11.208], [3.94, 2.751, 1.02], [2.247, 8.111, 3.617], [0.778, 0.131, 3.129], [1.803, 8.988, 11.143], [10.465, 2.09, 3.698], [8.255, 8.215, 11.082], [5.326, 11.374, 5.101], [0.385, 11.222, 0.315], [0.047, 9.4, 4.375], [6.031, 8.732, 9.317], [0.309, 6.622, 0.32], [9.961, 2.584, 6.252], [6.468, 5.015, 5.671], [2.713, 5.603, 8.037], [6.606, 3.138, 1.383], [5.097, 6.004, 9.768], [5.793, 1.209, 3.045], [6.759, 7.901, 1.975], [9.367, 9.91, 5.773], [3.25, 1.103, 3.59], [11.488, 4.62, 2.354], [2.984, 3.366, 5.836], [7.291, 10.616, 2.674], [11.016, 0.09, 5.657], [3.848, 8.179, 0.933], [2.199, 10.662, 5.241], [2.655, 5.633, 1.953], [11.72, 10.724, 9.508], [8.099, 0.495, 5.182], [11.52, 1.964, 8.258], [7.367, 2.723, 7.684], [1.033, 1.792, 5.583], [6.213, 0.692, 0.426], [6.138, 3.22, 10.33]]}}, "structure_relaxed_by_dft": {"cubic_cell_side_angstrom": 11.77, "positions_angstrom": {"P": [[4.046, 8.957, 5.137], [8.859, 9.169, 1.48], [7.978, 10.18, 9.71], [10.108, 6.171, 8.052], [4.354, 1.415, 10.77], [6.497, 0.495, 7.118], [6.011, 7.463, 11.479]], "Si": [[3.426, 0.845, 6.079], [11.623, 6.947, 3.236], [2.11, 3.02, 8.138], [1.742, 1.488, 1.266], [0.006, 3.947, 4.783], [3.543, 7.957, 9.093], [10.426, 4.305, 11.663], [7.224, 6.861, 4.466], [1.995, 9.597, 8.553], [10.717, 1.146, 10.413], [8.746, 4.615, 6.693], [3.969, 5.704, 5.822], [9.086, 3.79, 1.992], [2.012, 9.804, 1.862], [10.931, 8.79, 10.993]], "Ta": [[4.343, 10.157, 7.409], [9.095, 11.199, 11.712], [7.092, 5.34, 2.663], [9.693, 8.805, 8.576], [7.703, 3.054, 4.278], [6.548, 9.104, 4.886], [9.577, 6.526, 1.473], [4.521, 9.911, 2.861], [10.974, 1.905, 1.093], [0.565, 4.468, 9.777], [9.973, 11.125, 2.884], [3.835, 10.706, 10.089], [9.26, 8.18, 3.743], [7.71, 5.193, 11.469], [9.576, 5.294, 4.38], [0.573, 7.438, 8.999], [4.693, 6.9, 3.614], [0.152, 4.702, 7.116], [4.349, 1.567, 8.337], [9.228, 0.336, 8.254], [2.31, 7.871, 6.514], [11.034, 7.35, 6.019], [4.595, 3.918, 3.501], [3.547, 11.555, 0.882], [8.213, 7.314, 6.672], [1.797, 0.229, 7.815], [1.71, 1.512, 10.404]], "W": [[1.728, 3.143, 3.119], [1.372, 3.885, 0.407], [7.34, 5.496, 8.56], [4.884, 4.237, 7.778], [11.386, 9.032, 1.71], [9.986, 6.419, 10.375], [1.837, 5.636, 4.557], [9.503, 3.676, 9.081], [5.368, 7.411, 7.023], [2.585, 6.323, 10.942], [5.49, 2.209, 5.622], [6.492, 0.276, 9.545], [0.015, 9.729, 7.002], [8.388, 1.324, 2.143], [7.25, 10.015, 7.336], [6.0, 9.966, 0.16], [4.984, 5.422, 0.764], [3.488, 3.818, 10.21], [8.544, 2.297, 11.221], [3.931, 2.785, 0.99], [2.236, 8.05, 3.575], [0.758, 0.174, 3.16], [1.784, 9.019, 11.121], [10.504, 2.159, 3.663], [8.275, 8.23, 11.13], [5.334, 11.336, 5.115], [0.412, 11.211, 0.275], [0.037, 9.396, 4.325], [6.013, 8.722, 9.362], [0.304, 6.628, 0.329], [9.97, 2.553, 6.221], [6.41, 4.959, 5.739], [2.683, 5.638, 8.079], [6.611, 3.18, 1.389], [5.077, 6.033, 9.793], [5.804, 1.218, 3.012], [6.758, 7.914, 1.958], [9.352, 9.915, 5.752], [3.259, 1.063, 3.567], [11.486, 4.617, 2.342], [3.037, 3.399, 5.793], [7.262, 10.663, 2.688], [11.041, 0.088, 5.598], [3.829, 8.165, 0.906], [2.215, 10.665, 5.199], [2.671, 5.619, 1.925], [11.704, 10.722, 9.473], [8.146, 0.496, 5.165], [11.555, 1.96, 8.224], [7.335, 2.694, 7.733], [1.072, 1.805, 5.598], [6.236, 0.739, 0.407], [6.125, 3.204, 10.285]]}}, "run_times": ["tight r²SCAN relaxation in our DFT code, 6 runs (98 to 102 atoms): 25 to 76 s each on 16 vCPUs (AMD EPYC, Intel Xeon).", "r²SCAN relaxations in our DFT code at a strain of each sign, 36 runs (98 to 102 atoms): 63 to 166 s each on 16 vCPUs (AMD EPYC, Intel Xeon)."]}